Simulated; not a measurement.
{"material": "Hf0.5Zr0.5O2 with Sc on 9.38% of the cation sites and P on 9.38% of the cation sites, stress-free", "series": ["Hf0.5Zr0.5O2 with 3 X on cation sites and 3 P on cation sites, in a cell of 32 formula units, stress-free: the element X changes", "Hf0.5Zr0.5O2 with n Sc on cation sites and n P on cation sites, in a cell of 32 formula units, stress-free: the number n changes", "Fluorite oxides with 3 Sc on cation sites and 3 P on cation sites, in a cell of 32 formula units, stress-free: the host changes"], "method": "Plane-wave PAW DFT in our DFT code, with static nuclei, in a neutral periodic cell of 32 formula units, Hf13Zr13Sc3P3O64. Structures were searched with the learned potential PET-MAD, which also proposed the steps, and relaxed on r²SCAN+rVV10's forces at the k-point (¼, ¼, ¼). Values in r²SCAN, PBEsol and LDA are each relaxed again in that functional, on its own lattice, and HSE06's are single points on the r²SCAN+rVV10 structures. Energies, gaps and charges are taken on four k-points that include Γ, after a search for lower electronic states, which also tries spin in the main method, and in the others if the gap is narrow. A gap is between the last filled and the first empty level there, a defect's included. The smooth cutoff is centred at 570 eV, or 510 eV in HSE06. The cell's edges are free and its angles held. The polar phase's long axis is a, its polar and spacer layers alternate along b, and its polar axis is c. Space groups are those of the pure oxides. The starting state was tested for a plateau by relaxing its atoms further, towards 0.001 eV/Å, and then its cell if they moved, and any fall of over 0.5 meV per formula unit was kept. The reversed states and any minimum on a route weren't tested so. The cations are in one fixed quasi-random arrangement. Coordinations are Hoppe's effective ones, with their weighted bond lengths. The dopants' and vacancies' sites aren't searched again in the reversed state, so it can differ in energy. Uniform reversal is a climbing elastic band on which the rows of anions along c are held in step, as is the ions' net shift along a and b. The atoms are otherwise free. A barrier is its top over the starting state. That top wasn't tested for a second unstable direction, so a lower way may lie beside it. The polarisation is half the charge that a reversal moves along c, by Berry phases. Those phases, and the images' and the reversed state's energies, are at (¼, ¼, ¼). The steepest slope is the field along c at which the band's own path would run downhill throughout. Nothing is relaxed in a field, so it only estimates the intrinsic coercive field. Real films switch by nuclei and moving walls, at lower fields. The free path holds no atoms, and its barrier depends on the cell's size. It was searched with PET-MAD, on which its way between the saddles rests. The other methods have only the saddle that is highest in the main one.", "known_errors": ["The checks against measurements give mean differences, for r²SCAN+rVV10 unless another method is named. Our marks were set beforehand. A value's is in brackets, and changes between compositions or stresses have to be within 50% of their size, with 80% going the right way.", "The polarisation by the tetragonal route, against spontaneous ones inferred from Y-doped HfO2 films: 12% off on 3 values (mark 20%). This met our marks.", "That polarisation, against √3 times the remanent one of (111) HfO2 films with Ce, Y or Zr: 2.1 times as large on 5 values (mark 20%); the changes are 46% off; 2 of 2 go the right way. This missed our marks. A remanent value counts only the part of a film that is polar and switches.", "The steepest slope of a uniform reversal's energy against its polarisation, on the route where it's least, against the coercive fields along c of (111) HfO2 films with Ce, Y or Zr: 7.7 times as large on 5 values (mark 50%). This missed our marks. Films switch by nuclei and moving walls.", "Barriers have no measured values. Other dopants weren't checked, nor the effects of vacancies or strain.", "VASP's r²SCAN+rVV10 differs by 4% on 22 barriers (of 74 meV per formula unit on average).", "In undoped crystals, on 24 barriers (of 106 meV per formula unit on average), the differences from the RPA are 5% for r²SCAN+rVV10, 7% for r²SCAN, 5% for PBEsol, 9% for LDA and 12% for HSE06.", "The free path is searched twice, the second time harder, and the lower sound one is kept. ", "Our DFT code warns that the Berry phases' mesh is coarse, but 2×2×4 k-points changed 15 polarisations by 0.3% at most.", "Another quasi-random arrangement of the dopants changed 48 uniform barriers by 11% on average, and 37 meV per formula unit at most."], "starting_state": {"r²SCAN+rVV10": {"a_b_c_A": [5.289, 5.01, 5.055], "volume_per_cation_site_A3": 33.49, "by_element": {"Sc": {"coordination": 6.0, "bond_A": 2.134, "bader_charge_e": 2.13}, "Hf": {"coordination": 6.1, "bond_A": 2.104, "bader_charge_e": 2.72}, "Zr": {"coordination": 6.4, "bond_A": 2.131, "bader_charge_e": 2.69}, "P": {"coordination": 4.3, "bond_A": 1.599, "bader_charge_e": 3.81}, "O": {"coordination": 2.8, "bond_A": 2.015, "bader_charge_e": -1.38}}, "mean_anion_shifts_from_fluorite_A": {"tetragonal_along_a": 0.39, "polar_along_c": 0.215, "antipolar_along_c": 0.306}}, "gap_eV": {"r²SCAN+rVV10": 4.27, "HSE06": 5.43}}, "uniform_reversal": {"by the tetragonal structure": {"motion": "The threefold oxygens go back through their fluorite sites, and the same layers end polar.", "no_band_to_a_reversed_state": "In r²SCAN+rVV10 the reversed state distorted past our own limits for counting it as that phase, or changed its variant. It ended 0.35 Å rms from the pure polar phase, with 8 atoms over 0.7 Å from its sites, and 30% of the way to the monoclinic phase.", "r²SCAN+rVV10": {"tetragonal_minimum": "a distorted one, in which only 42% of the Hf and Zr that could have eight bonds keep them", "anions'_mean_travel_against_the_cations_A": 0.186, "effective_charge_of_an_anion_over_that_travel_e": -1.9, "images": {"charge_switched_uC_per_cm2": [0.0, 4.8, 8.7, 12.2, 16.7, 20.9, 25.4, 29.8, 33.8], "energy_meV_per_formula_unit": [0.0, 5.8, 1.8, -2.8, -6.5, -8.5, -12.4, -16.6, -18.4], "largest_force_left_eV_per_A": 0.08}}, "top": {"r²SCAN+rVV10": {"a_b_c_A": [5.29, 5.02, 5.054], "volume_per_cation_site_A3": 33.55, "by_element": {"Sc": {"coordination": 5.9, "bond_A": 2.133, "bader_charge_e": 2.13}, "Hf": {"coordination": 6.1, "bond_A": 2.106, "bader_charge_e": 2.72}, "Zr": {"coordination": 6.3, "bond_A": 2.128, "bader_charge_e": 2.69}, "P": {"coordination": 4.0, "bond_A": 1.58, "bader_charge_e": 3.81}, "O": {"coordination": 2.8, "bond_A": 2.012, "bader_charge_e": -1.38}}, "mean_anion_shifts_from_fluorite_A": {"tetragonal_along_a": 0.386, "polar_along_c": 0.188, "antipolar_along_c": 0.273}}, "gap_eV": {"r²SCAN+rVV10": 4.3, "HSE06": 5.47}}}, "with the layers changing roles": {"motion": "The spacer layers turn polar as the polar ones turn into spacers. Halfway is the Pbcn structure, or the tetragonal one where the antipolar shift vanishes.", "no_band_to_a_reversed_state": "In r²SCAN+rVV10 the reversed state distorted past our own limits for counting it as that phase, or changed its variant. It ended 0.31 Å rms from the pure polar phase, with 5 atoms over 0.7 Å from its sites, and 26% of the way to the monoclinic phase."}, "across the cation planes": {"motion": "The threefold oxygens go on through a plane of cations, by the Pbcm structure. That moves charge the opposite way to the other two routes.", "barrier_meV_per_formula_unit": {"r²SCAN+rVV10": 144.7, "r²SCAN": 149.9, "PBEsol": 147.3, "LDA": 150.9, "HSE06": 163.0}, "polarisation_uC_per_cm2": {"r²SCAN+rVV10": 82.6, "r²SCAN": 83.0, "PBEsol": 83.7, "LDA": 84.6}, "reversed_state's_energy_meV_per_formula_unit": {"r²SCAN+rVV10": -0.9, "r²SCAN": -1.2, "PBEsol": -1.2, "LDA": -0.8}, "no_field": "In r²SCAN+rVV10, r²SCAN, PBEsol and LDA the band takes another way, or is too irregular for one.", "r²SCAN+rVV10": {"anions'_mean_travel_against_the_cations_A": 0.836, "effective_charge_of_an_anion_over_that_travel_e": -2.07, "images": {"charge_switched_uC_per_cm2": [0.0, -1.6, -0.9, -5.8, -4.1, -0.5, 0.3, 5.7, 12.6, 19.8, 28.8, 36.9, 46.2, 57.6, 70.2, 80.1, 104.5, 124.3, 140.0, 150.7, 155.1, 154.1, 164.9, 162.7, 163.6, 165.0, 165.2], "energy_meV_per_formula_unit": [0.0, 13.7, 20.5, 6.9, 21.3, 38.5, 52.1, 62.2, 73.6, 77.1, 88.1, 97.2, 113.4, 131.9, 143.0, 144.9, 129.4, 101.6, 78.0, 66.4, 77.1, 71.0, 43.8, 45.5, 38.3, 9.9, -0.9], "largest_force_left_eV_per_A": 0.08}}, "top": {"r²SCAN+rVV10": {"a_b_c_A": [5.328, 4.974, 5.015], "volume_per_cation_site_A3": 33.23, "by_element": {"Sc": {"coordination": 5.3, "bond_A": 2.09, "bader_charge_e": 2.12}, "Hf": {"coordination": 5.9, "bond_A": 2.101, "bader_charge_e": 2.7}, "Zr": {"coordination": 6.1, "bond_A": 2.127, "bader_charge_e": 2.67}, "P": {"coordination": 3.9, "bond_A": 1.556, "bader_charge_e": 3.85}, "O": {"coordination": 2.7, "bond_A": 2.0, "bader_charge_e": -1.37}}, "mean_anion_shifts_from_fluorite_A": {"tetragonal_along_a": 0.362, "polar_along_c": 0.615, "antipolar_along_c": 0.618}}, "gap_eV": {"r²SCAN+rVV10": 3.95, "HSE06": 5.08}}}}, "lowest_free_path_found": {"search": "PET-MAD relaxed 2 paths, towards 1 reversed state. The one that was kept, by its r²SCAN+rVV10 top, began as the route across the cation planes, taken by single rows of oxygen. It has 10 high summits in PET-MAD, of which r²SCAN+rVV10 refined 2.", "barrier_meV_per_formula_unit": {"r²SCAN+rVV10": 71.3, "r²SCAN": 68.4, "PBEsol": 67.5, "LDA": 68.4, "HSE06": 71.4}, "PET-MAD": {"deepest_well_on_the_way_under_both_polar_states_meV_per_formula_unit": 11}, "r²SCAN+rVV10": {"barrier_eV_per_cell": 2.28, "barrier_over_the_lowest_uniform_one": 0.49, "rows_of_oxygen_at_the_top": {"under a fifth of the way": 0, "on their way": 7, "over four fifths of the way": 1}}, "top": {"r²SCAN+rVV10": {"a_b_c_A": [5.249, 5.01, 5.126], "volume_per_cation_site_A3": 33.7, "by_element": {"Sc": {"coordination": 6.3, "bond_A": 2.15, "bader_charge_e": 2.13}, "Hf": {"coordination": 6.1, "bond_A": 2.104, "bader_charge_e": 2.71}, "Zr": {"coordination": 6.4, "bond_A": 2.135, "bader_charge_e": 2.68}, "P": {"coordination": 4.0, "bond_A": 1.557, "bader_charge_e": 3.86}, "O": {"coordination": 2.8, "bond_A": 2.01, "bader_charge_e": -1.38}}, "mean_anion_shifts_from_fluorite_A": {"tetragonal_along_a": 0.357, "polar_along_c": 0.695, "antipolar_along_c": 0.758}}, "gap_eV": {"r²SCAN+rVV10": 4.13, "HSE06": 5.28}}}, "changes": {"from": "Hf0.5Zr0.5O2, stress-free", "the barrier to uniform reversal across the cation planes, in meV per formula unit": {"r²SCAN+rVV10": -3.5, "r²SCAN": -11.9, "PBEsol": -5.1, "LDA": 2.6, "HSE06": -18.5, "methods_agree_on_the_sign": "no"}, "the barrier on the lowest free path found, in meV per formula unit": {"r²SCAN+rVV10": 14.5, "r²SCAN": 7.0, "PBEsol": 11.2, "LDA": 12.5, "methods_agree_on_the_sign": "yes"}, "the polarisation that reverses across the cation planes, in μC/cm²": {"r²SCAN+rVV10": 15.3, "r²SCAN": 14.5, "PBEsol": 16.7, "LDA": 17.9, "methods_agree_on_the_sign": "yes"}}, "r²SCAN+rVV10_structure_at_the_top_across_the_cation_planes": {"cell_A": [[10.655, 0.0, 0.0], [0.0, 9.948, 0.0], [0.0, 0.0, 10.031]], "fractional_positions": {"Sc": "0.0276 0.0139 0.9621; 0.4928 0.2423 0.2232; 0.5061 0.5120 0.4999", "Hf": "0.0297 0.0024 0.4745; 0.9911 0.2273 0.7208; 0.0085 0.5098 0.4906; 0.9881 0.7392 0.2278; 0.2706 0.2418 0.4976; 0.2832 0.7193 0.4724; 0.4836 0.2410 0.7214; 0.5101 0.5084 0.9537; 0.4634 0.7615 0.2243; 0.7468 0.0206 0.7245; 0.7647 0.2396 0.9645; 0.7632 0.2451 0.4862; 0.7842 0.7490 0.9791", "Zr": "0.9867 0.2270 0.2245; 0.0091 0.5076 0.9580; 0.9786 0.7461 0.7249; 0.2401 0.0246 0.2308; 0.2402 0.9913 0.7237; 0.2679 0.2363 0.9541; 0.2210 0.5001 0.7232; 0.2844 0.7276 0.9706; 0.5189 0.0230 0.9884; 0.5182 0.0219 0.4572; 0.7358 0.0135 0.2233; 0.7319 0.4855 0.7225; 0.7726 0.7370 0.4607", "P": "0.1776 0.5031 0.2229; 0.5273 0.7702 0.7250; 0.6733 0.5122 0.2136", "O": "0.1253 0.1412 0.1000; 0.1266 0.1567 0.3528; 0.1263 0.1401 0.6000; 0.1265 0.1419 0.8411; 0.0510 0.4241 0.2180; 0.1720 0.4066 0.5130; 0.0267 0.4247 0.7222; 0.1742 0.4039 0.9362; 0.1546 0.6096 0.1082; 0.1499 0.6047 0.3439; 0.1136 0.6531 0.5972; 0.1152 0.6502 0.8502; 0.0590 0.9261 0.2620; 0.1981 0.9072 0.5010; 0.0540 0.9250 0.7057; 0.1977 0.9076 0.9225; 0.3693 0.1215 0.1024; 0.3690 0.1253 0.3485; 0.3781 0.0847 0.5999; 0.3795 0.0886 0.8457; 0.2815 0.4031 0.2227; 0.4436 0.3216 0.5049; 0.2968 0.3054 0.7197; 0.4407 0.3213 0.9448; 0.4090 0.6166 0.0905; 0.4027 0.6141 0.3546; 0.3479 0.5782 0.5943; 0.3498 0.5719 0.8587; 0.2843 0.8260 0.2147; 0.4306 0.8467 0.4312; 0.3813 0.7951 0.7288; 0.4357 0.8473 0.0123; 0.6287 0.1670 0.0992; 0.6284 0.1693 0.3493; 0.6251 0.1376 0.5997; 0.6254 0.1427 0.8459; 0.5493 0.4311 0.1950; 0.6833 0.4226 0.5231; 0.5416 0.4369 0.7313; 0.6866 0.4181 0.9275; 0.6601 0.6165 0.0951; 0.6490 0.6099 0.3353; 0.5847 0.6907 0.6035; 0.5838 0.6886 0.8461; 0.5470 0.9500 0.2224; 0.6873 0.9172 0.4389; 0.5726 0.9155 0.7241; 0.6904 0.9247 0.9981; 0.8699 0.1115 0.1025; 0.8702 0.1101 0.3473; 0.8791 0.0956 0.5935; 0.8781 0.1004 0.8498; 0.7775 0.4108 0.2207; 0.9325 0.3295 0.4596; 0.8020 0.3013 0.7165; 0.9343 0.3253 0.9817; 0.9111 0.6257 0.0851; 0.9046 0.6160 0.3530; 0.8573 0.6008 0.5971; 0.8556 0.6008 0.8457; 0.8145 0.8246 0.2140; 0.9333 0.8313 0.4851; 0.7993 0.8303 0.7297; 0.9464 0.8374 0.9502"}}, "run_times": ["tighter r²SCAN+rVV10 relaxations of the phases in our DFT code, 8 runs (96 atoms): 63 to 107 s each on 8 vCPUs (AMD EPYC 9755).", "one route's r²SCAN+rVV10 relaxations and elastic bands in our DFT code, with starts and steps from PET-MAD, 3 runs (96 atoms): 412 to 5,935 s each on 8 vCPUs (AMD EPYC 9755).", "a search for paths with PET-MAD, and its r²SCAN+rVV10 saddles in our DFT code, 2 runs (96 atoms): 1,576 to 1,910 s each on 16 vCPUs (AMD EPYC 9755).", "r²SCAN+rVV10 single points in our DFT code, with a search for lower electronic states and Bader charges (96 atoms): 1,819 s on 8 vCPUs (AMD EPYC 9755).", "the phases, bands and saddle relaxed again in r²SCAN, in our DFT code, with steps from PET-MAD (96 atoms): 1,679 s on 8 vCPUs (AMD EPYC 9755).", "tighter r²SCAN relaxations of the phases in our DFT code (96 atoms): 372 s on 8 vCPUs (AMD EPYC 9755).", "r²SCAN single points in our DFT code, with a search for lower electronic states (96 atoms): 879 s on 8 vCPUs (AMD EPYC 9755).", "the phases, bands and saddle relaxed again in PBEsol, in our DFT code, with steps from PET-MAD (96 atoms): 1,940 s on 8 vCPUs (AMD EPYC 9755).", "tighter PBEsol relaxations of the phases in our DFT code (96 atoms): 207 s on 8 vCPUs (AMD EPYC 9755).", "PBEsol single points in our DFT code, with a search for lower electronic states (96 atoms): 162 s on 8 vCPUs (AMD EPYC 9755).", "the phases, bands and saddle relaxed again in LDA, in our DFT code, with steps from PET-MAD (96 atoms): 2,035 s on 8 vCPUs (AMD EPYC 9755).", "tighter LDA relaxations of the phases in our DFT code (96 atoms): 189 s on 8 vCPUs (AMD EPYC 9755).", "LDA single points in our DFT code, with a search for lower electronic states (96 atoms): 124 s on 8 vCPUs (AMD EPYC 9755).", "HSE06 single points in our DFT code, with a search for lower electronic states (96 atoms): 59 s on one H100.", "r²SCAN+rVV10 single points in our DFT code, with a search for lower electronic states and Berry phases (96 atoms): 2,852 s on 8 vCPUs (AMD EPYC 9755).", "r²SCAN single points in our DFT code, with a search for lower electronic states and Berry phases (96 atoms): 1,895 s on 8 vCPUs (AMD EPYC 9755).", "PBEsol single points in our DFT code, with a search for lower electronic states and Berry phases (96 atoms): 410 s on 8 vCPUs (AMD EPYC 9755).", "LDA single points in our DFT code, with a search for lower electronic states and Berry phases (96 atoms): 439 s on 8 vCPUs (AMD EPYC 9755)."]}